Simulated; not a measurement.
{"formula": "YScPtGa", "space_group": "Amm2", "property": "electric field gradients and quadrupole couplings", "method": {"name": "r²SCAN", "program": "dft", "known_error": "These runs use's own PAW data, which differ from the ground state's."}, "notes": ["The gradients are for atoms at rest. Vzz is the tensor's principal value of largest size. A coupling is the size of eQVzz/h, for the isotope's tabulated quadrupole moment Q (Stone, IAEA, INDC(NDS)-0833, 2021).", "Spin–orbit coupling is left out, which can move the gradients at and beside Pt. In our tests it moved some heavy elements' by next to nothing, and Bi's in Bi₂Se₃ by over half.", "We haven't compared a gradient at Pt with measurement, so the known error doesn't cover it."], "caution": "Some of these results are doubtful; see the notes after them.", "values": {"sites": {"Y": {"Vzz_1e21_V_per_m2": -4.6, "asymmetry": 0.11}, "Sc": {"Vzz_1e21_V_per_m2": 1.22, "asymmetry": 0.1, "isotope": "45Sc", "quadrupole_coupling_size_MHz": 6.51, "highest_NQR_line_MHz": 1.39}, "Pt": {"Vzz_1e21_V_per_m2": 29.3, "asymmetry": 0.37, "Vzz_axis": "along b"}, "Ga": {"Vzz_1e21_V_per_m2": 6.91, "asymmetry": 0.14, "isotope": "69Ga", "quadrupole_coupling_size_MHz": 28.6, "highest_NQR_line_MHz": 14.3}}}, "structure": {"cell": {"a": 4.337, "b": 3.616, "c": 10.671}, "sites": [["Y", "2a", 0, 0, 0], ["Sc", "2b", 0.5, 0, 0.2862], ["Pt", "2a", 0, 0, 0.7277], ["Ga", "2b", 0.5, 0, 0.5759]], "relaxed_in": "r²SCAN", "starting_structure": "a calculated one from the Alexandria database"}, "ground_state": {"method": "r²SCAN", "program": "dft", "energy_above_hull_meV_per_atom": 72, "magnetic_order": "none"}, "notes_on_the_results": {"notes": ["By Löwdin's projections in the DFT code, Pt's d orbitals hold 8.99 electrons, and dxy + dx²−y² − (dxz + dyz)/2 − dz² is −0.09, with z along the axis of Vzz. These counts move charge from anions to cations, so they compare only between sites with like neighbours, and to about 0.03 electron. A positive imbalance makes Vzz more positive, but uneven p orbitals, which aren't counted, often outweigh it.", "The gradient at Pt is what is left of large parts that cancel.", "At Y, Sc and Ga, a coarser mesh of k-points may change the gradient by up to a quarter, or by 0.04 × 10²¹ V/m² where it is small."]}, "run_times": {"this_property": ["r²SCAN single point with electric field gradients (4 atoms, 12,288 k-points): 5.9 min on 4 vCPUs (Intel Xeon).", "r²SCAN single point with electric field gradients on a coarser k-mesh as a check (4 atoms, 4,608 k-points): 2.2 min on 4 vCPUs (Intel Xeon).", "r²SCAN single point (4 atoms, 2,700 k-points): 61 s on 4 vCPUs (AMD EPYC).", "Together these used 37 vCPU-minutes."]}}